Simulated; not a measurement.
{"formula": "Sc2AuGe2", "space_group": "P4/mbm", "property": "Mössbauer parameters", "of": {"nucleus": "197Au"}, "method": {"name": "r²SCAN", "program": "dft", "known_error": "Those of linear gold(I) were 11 to 38% too small, and those of square-planar gold(III) up to 1.9 mm/s off, most of all where the measured one is near zero."}, "notes": ["Spin–orbit coupling is left out, which can move the gradients at and beside Au. In our tests it moved some heavy elements' by next to nothing, and Bi's in Bi₂Se₃ by over half."], "structure": {"cell": {"a": 6.768, "c": 4.032}, "sites": [["Sc", "4g", 0.173, 0.673, 0], ["Au", "2b", 0, 0, 0.5], ["Ge", "4h", 0.37, 0.87, 0.5]], "relaxed_in": "r²SCAN", "starting_structure": "a calculated one from the Alexandria database"}, "values": {"sites": {"Au": {"isomer_shift_mm_per_s": null, "quadrupole_splitting_mm_per_s": -0.38, "Vzz_1e21_V_per_m2": -3.57, "asymmetry": 0, "Vzz_axis": "along c"}}}, "ground_state": {"method": "r²SCAN", "program": "dft", "energy_above_hull_meV_per_atom": 44, "magnetic_order": "none"}, "notes_on_the_results": {"notes": ["The parameters are for atoms at rest. Velocities are for the γ ray of 77.3 keV. The splitting has the sign of eQVzz, for the ground level's tabulated quadrupole moment Q of +547 mb (Stone, IAEA, INDC(NDS)-0833, 2021).", "At Au the isomer shift comes out as +1.87 mm/s.", "By Löwdin's projections in the DFT code, Au's d orbitals hold 9.57 electrons, and dxy + dx²−y² − (dxz + dyz)/2 − dz² is −0.09, with z along the axis of Vzz. These counts move charge from anions to cations, so they compare only between sites with like neighbours, and to about 0.03 electron. A positive imbalance makes Vzz more positive, but uneven p orbitals, which aren't counted, often outweigh it.", "The isomer shift is against a source in Pt, from the density at the nucleus by a straight line that is fitted to the measured shifts of 12 sites. It misses those by nearly a fifth of their range, so the shift isn't given as a value."]}, "run_times": {"this_property": ["r²SCAN single point with electric field gradients (10 atoms, 2,106 k-points): 1.8 min on 4 vCPUs (Intel Xeon).", "r²SCAN single point with electric field gradients on a coarser k-mesh as a check (10 atoms, 980 k-points): 43 s on 4 vCPUs (Intel Xeon).", "r²SCAN single point (10 atoms, 504 k-points): 27 s on 4 vCPUs (AMD EPYC).", "Together these used 12 vCPU-minutes."]}}